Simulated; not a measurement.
{"formula": "C4H16I4N2O2Pb", "space_group": "P2_1/c", "property": "orbital make-up of the electronic states", "method": {"name": "r²SCAN+rVV10, with Löwdin's projections of the states", "program": "our DFT code", "known_error": "In our tests on 61 crystals, our DFT code and VASP agreed within 0.05 eV on a centre and 1 point on a share nine times in ten, but another choice of orbitals often changes a share by 10 to 60% of itself, and typically moves a centre by 0.1 eV, or by 0.3 for an early metal's d and 0.7 for a metal's p."}, "notes": ["Our DFT code projects the states on free atoms' orbitals, made orthogonal by Löwdin's method, and our own script averages over energy, so counts and shares are approximate.", "A shell's centre is the mean energy of the middle 80% of its filled states, over all its element's atoms, and its marks are the means around their 10% and 90% points. Its count includes its share of the bonds, so a formally empty shell has one too.", "Energies are from the valence-band top, and states are counted down to −12 eV, or −17 for Pb 6s. A shell may have gaps between its marks, so its centre is a mean and needn't be a level. Weight in a distant band can pull a mark far out, and the centre too.", "The shares of the highest filled and the lowest empty state are means over any states that are degenerate with them. Those within 0.3 eV can differ, since a flatter band nearby can outweigh that state.", "The rest of the states lies in shells that aren't named, such as most elements' outer s, or in no orbital, as between the atoms.", "These states are calculated without spin–orbit coupling, which would split I 5p and Pb 6p.", "The remaining notes are on the crystal's structure and ground state.", "The gap in r²SCAN+rVV10 is typically 20 to 30% too narrow, by our tests.", "With spin–orbit coupling a gap in r²SCAN+rVV10 is usually too narrow, so it needn't be nearer the real one than the gap without."], "caution": "Some of these results are doubtful; see the notes after them.", "structure": {"cell": {"a": 10.097, "b": 8.972, "c": 8.88, "beta": 100.34}, "sites": [["N", "4e", 0.2829, 0.0763, 0.4768], ["H", "4e", 0.2064, 0.0097, 0.4215], ["H", "4e", 0.2507, 0.1854, 0.4734], ["H", "4e", 0.2497, 0.0579, 0.7033], ["H", "4e", 0.2617, 0.6973, 0.1034], ["H", "4e", 0.3624, 0.0737, 0.4187], ["H", "4e", 0.3881, 0.6671, 0.2667], ["H", "4e", 0.4189, 0.0928, 0.6832], ["H", "4e", 0.4555, 0.7241, 0.5426], ["Pb", "2a", 0, 0, 0], ["C", "4e", 0.3283, 0.029, 0.639], ["C", "4e", 0.3543, 0.6359, 0.1468], ["O", "4e", 0.4543, 0.6685, 0.0565], ["I", "4e", 0.0237, 0.6998, 0.8058], ["I", "4e", 0.3188, 0.0415, 0.0733]], "relaxed_in": "r²SCAN+rVV10", "starting_structure": "a measured one from the Crystallography Open Database"}, "values": {"filled_shells": {"N 2p": {"electrons_per_atom": 3.9, "centre_eV": -8.74, "lower_mark_eV": -10.4, "upper_mark_eV": -5.7}, "H 1s": {"electrons_per_atom": 0.6, "centre_eV": -7.02, "lower_mark_eV": -10.7, "upper_mark_eV": -3.1}, "Pb 6s": {"electrons_per_atom": 2.0, "centre_eV": -7.1, "lower_mark_eV": -9.2, "upper_mark_eV": -1.8}, "Pb 6p": {"electrons_per_atom": 1.6, "centre_eV": -3.22, "lower_mark_eV": -10.7, "upper_mark_eV": -1.7}, "C 2p": {"electrons_per_atom": 2.8, "centre_eV": -6.22, "lower_mark_eV": -9.6, "upper_mark_eV": -3.7}, "O 2p": {"electrons_per_atom": 4.8, "centre_eV": -4.79, "lower_mark_eV": -9.0, "upper_mark_eV": -1.9}, "I 5p": {"electrons_per_atom": 5.5, "centre_eV": -1.38, "lower_mark_eV": -2.6, "upper_mark_eV": -0.7}}, "shares_within_0.3_eV_of_the_valence_band_top_percent": {"I 5p": 80, "Pb 6s": 16, "Pb 6p": 2, "the rest": 1}, "shares_within_0.3_eV_of_the_conduction_band_bottom_percent": {"Pb 6p": 78, "I 5p": 9, "H 1s": 1, "the rest": 12}, "shares_of_the_highest_filled_state_percent": {"I 5p": 79, "Pb 6s": 19, "C 2p": 1, "the rest": 1}, "shares_of_the_lowest_empty_state_percent": {"Pb 6p": 81, "I 5p": 6, "H 1s": 1, "the rest": 12}}, "ground_state": {"method": "r²SCAN+rVV10", "program": "our DFT code", "energy_above_hull_meV_per_atom": 86, "magnetic_order": "none"}, "notes_on_the_results": {"notes": ["What a shell has below the lowest energy that is counted, as in the 2s bands of N, O and F, is left out, so its count can be short. That limit may run through a band here, so the marks and centres of N 2p, H 1s and Pb 6p may depend on it.", "The remaining notes are on the crystal's structure and ground state.", "The ground state's band edges weren't searched for again with spin–orbit coupling, so its gap with that may be too wide."]}, "run_times": {"this_property": ["Our DFT code, r²SCAN+rVV10 single point with density of states (58 atoms, 3×3×3 k-mesh, 294-point k-mesh for the density of states): 2.1 min on 16 vCPUs (AMD EPYC)."]}}